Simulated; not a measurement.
{"formula": "MnFeI4", "space_group": "P-42c", "property": "Bader charges", "method": {"name": "r²SCAN+U+rVV10 (U = 1.7 eV on Mn and 2.5 eV on Fe), with Bader's analysis of the density", "program": "our DFT code", "known_error": "In our tests on over 100 crystals, our DFT code's and VASP's mean charges of an element differed by 0.01 e in the median, and by about 0.3 e at most, in perchlorates, where our DFT code's match a calculation with all the electrons."}, "notes": ["A Bader charge is not an oxidation state: in a salt it's usually smaller, and in an alloy it also counts how the atoms share the space.", "Our own script averages the atoms' charges, and gives any maximum of the density on a bond between two like atoms of a non-metal or metalloid to those atoms.", "The values leave out spin–orbit coupling.", "The remaining notes are on the crystal's structure and ground state.", "In our tests on five chlorides and bromides, the gap in r²SCAN with a U was up to 1.5 eV too narrow.", "r²SCAN+U+rVV10 can choose the wrong magnetic order, or give one to a crystal that really has none."], "values": {"mean_charges_e": {"Mn": 1.16, "Fe": 1.03, "I": -0.55}, "mean_basin_volumes_Å3": {"Mn": 16.5, "Fe": 15.9, "I": 48.9}}, "structure": {"cell": {"a": 6.151, "c": 12.048}, "sites": [["Mn", "2b", 0.5, 0, 0.25], ["Fe", "2e", 0, 0, 0], ["I", "8n", 0.2624, 0.245, 0.6235]], "relaxed_in": "r²SCAN+U+rVV10 (U = 1.7 eV on Mn and 2.5 eV on Fe)", "starting_structure": "a calculated one from the Alexandria database"}, "ground_state": {"method": "r²SCAN+U+rVV10", "program": "our DFT code", "energy_above_hull_meV_per_atom": 54, "magnetic_order": "ferrimagnetic"}, "run_times": {"this_property": ["Our DFT code, r²SCAN+U+rVV10 single point with Bader charges (12 atoms, 100 k-points, spin-polarised): 91 s on 16 vCPUs (Intel Xeon)."]}}